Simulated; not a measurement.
{"title": "Selective deposition: a molecule's loss from a full layer of Hhfac [hexafluoroacetylacetone (enol)] on bare Ru(0001), by H₂O [water]", "notation": "A star marks what is bound to the surface. Where an atom or a bond is called the face's, it may be the layer's.", "scope": "Only a few sorts of loss were searched, and “the by-product” is whatever leaves the layer. The co-reactant has to react within the layer. Any that splits elsewhere on the metal and diffuses in is left out. No other isomer of what leaves was searched.", "series": [{"series": "Selective deposition: a molecule's loss from a layer of Hhfac [hexafluoroacetylacetone (enol)] on each surface, by H₂O [water]", "what_changes": "the surface"}, {"series": "Selective deposition: a molecule's loss from a layer of each inhibitor on bare Ru(0001), by H₂O [water]", "what_changes": "the inhibitor"}, {"series": "Selective deposition: a molecule's loss from a layer of Hhfac [hexafluoroacetylacetone (enol)] on bare Ru(0001), by each co-reactant", "what_changes": "the co-reactant"}], "method": {"slab": "The slab was cut from the bulk crystal, with 4 atomic layers. The lowest 2 are held at the bulk's places. Its pattern was then repeated in a wider cell. It carries a layer of C₅HO₂F₆ from Hhfac, held by C–Ru and O–Ru bonds (Hhfac → C₅HO₂F₆* + ½ H₂), with 4 in the cell, or 2.5 per nm². Learned potentials proposed that packing, and it's full by our own criterion. For each sort of loss up to three molecules were tried, from the half that the potential finds better held (or the nearest pairs, for a disulfide), and the easiest is given. A weaker one may go sooner, and the last ones later. For this record DFT relaxed all but the 50 held atoms of the slab's 156 (Ru₁₀₀C₂₀H₄O₈F₂₄), in a periodic cell of 13.49 by 13.49 Å at 120° (1.57 nm²) that is 27.5 Å high.", "dft": "Plane-wave PAW DFT, with a cutoff of 570 eV (around which the plane waves fade out), a 2×2 mesh of k-points shifted from Γ by 0.5 and 0.5 of a step, Gaussian smearing of 0.2 eV and a dipole correction. Each gas is one molecule in a box, at the same cutoff. Structures were converged on r²SCAN+rVV10's own forces, to 0.03 eV/Å unless a doubt says otherwise, by our optimiser, in which a learned potential only chooses the next point. Each energy is then a single point with a search for lower electronic states, magnetic ones included. The values in optB88-vdW, rev-vdW-DF2 and RPBE are such single points on r²SCAN+rVV10's structures, and not those methods' own minima or saddles. RPBE has no dispersion term, so can put a state that dispersion binds, as it does a large adsorbed molecule, far too high.", "search_for_poses": "The bound state is the lowest unreacted one that the searches for reactions met, so only places near the reacting sites were tried.", "search_for_reactions": "The sorts of reaction were chosen by rule, from the molecule's groups and the face's sites. Each was searched with the potential PET-MAD (PET-MAD-S 1.6, learned from r²SCAN without spin), with D3(BJ) added, from many docked starts at a few sites of each kind, by climbing from half-made bonds and by driving them. DFT followed the likeliest paths of the likeliest sorts, going by their tops and by how firmly their products are held. A product is its own path's, and a lower one may lie at another site. A saddle has a negative curvature in DFT, and was followed down on both sides. No barrier was searched for between the gas, the bound state and a path's own start. A lower path, or another reaction altogether, may exist.", "warnings": "The optimiser's points go through the program's interface for dynamics, which can warn of a trajectory's energy whenever the search jumps to an unrelated structure. A real change of electronic state at a given structure shows against its single point, and is then listed as a doubt.", "states": "All of these are r²SCAN+rVV10's, unless a key names another method. An atom's number is its place in the cell, and a bonded neighbour is any atom within about 1.3 times the sum of the covalent radii, which at a saddle can be a mere contact. Energies count from the surface before the step, with any arriving gas far away. An imaginary wavenumber is from DFT's curvature along a direction that the optimiser's model gave, so its size is a lower limit. Where a molecule has no bound empty level, its LUMO is a state of its box. A d band's centre is taken from 10 eV below the Fermi level to 5 eV above. The dipole is the whole cell's, and is positive where its positive end is on top. Lists of vibrations hold the other atoms still, and so can give a smaller imaginary one. Positions are those of the molecule and the atoms that hold it, with the vacuum along +z."}, "known_errors": ["This method's transition states missed our check against measurements: r²SCAN+rVV10 put 18 of 19, mostly of small molecules on silicon and metals, lower against the gas than experiments do, and was off by 0.38 eV on average (76% of their mean size, or 3.7 decades in a rate at 250 °C), and rev-vdW-DF2 by 0.30 eV (59%). A second check judged r²SCAN+rVV10's mean errors by pass marks that we fixed beforehand. Its measurements are mostly of small molecules, and its desorptions mostly of weakly bound ones, near 200 K. The 55 free-energy barriers to desorption from metals were 22% off, mostly too high, which passes, but is no better than guessing one value for all (rev-vdW-DF2 was 30% off, mostly too low, and misses). Without Au and Ag r²SCAN+rVV10's error is 32%, which would miss. The 31 on bare oxides and graphite were 18% off, which passes (rev-vdW-DF2 was 29% off, and misses). The 20 prefactors of desorption were 1.5 decades off, mostly too high, which only just passes, but is no better than guessing one value for all. The 16 free-energy barriers to a first reaction on metals were 26% off, mostly too low, which misses (rev-vdW-DF2 was 26% off, mostly too low, and misses). The 14 free-energy barriers to a layer's decomposition on metals were 51% off, mostly too high, which misses, and is no better than guessing one value for all (rev-vdW-DF2 was 50% off, and misses). The worst was four times too high, in a perfect layer that left its fragments no free site, and 3 more layers gave no value. The 10 chances that a precursor reacts at a collision were 4.2 decades off, too high in 8, which misses, and is no better than guessing one value for all (rev-vdW-DF2 was 4.0 decades off, too high in 8, and misses). About half of those references are our estimates from the dose that saturates a face, whereas the calculation is for its best site. The 12 chances that H₂ or CH₄ reacts at a collision with a metal were 1.6 decades off, too high in 12, which passes (rev-vdW-DF2 was 1.0 decades off, too high in 10, and passes). The 43 full layers' densities were 27% off, which misses. On metals the outcome was right for 42 of 43 molecules that react on heating, and 18 of 27 that leave whole, which misses. Another 5 of its slowest cases hadn't ended. No rate was checked for a precursor of Mo, Ru or Hf, on a native oxide, or for any precursor on a layer.", "Outside the rates, energies are electronic ones, extrapolated to no smearing, with no zero-point, thermal or entropy terms and no spin–orbit coupling. They hold for this slab and coverage, and the slab's size wasn't varied for this case.", "The layer is one small, perfect patch, and its neighbours' rearranging adds noise to every energy. A molecule beside a gap, a step or an earlier loss may go much sooner. One that has made further bonds to the face or to its neighbours, which this layer leaves out, may go much later.", "These are calculated steps on ideal slabs, and no forecast of whether or where a film grows, even where the methods agree. A rule that we built on such steps called 22 of 50 published cases of selective deposition rightly (44%), where always saying “no selectivity” gets 25."], "doubts": ["Some of these results are doubtful; see the notes after them."], "binding": {"value": {"quantity": "adsorption energy, which is negative where it binds. With its sign turned it's the barrier to desorption, if none lies in the way of adsorption", "eV": {"r²SCAN+rVV10": -0.78, "optB88-vdW": -0.77, "rev-vdW-DF2": -0.7, "RPBE": -0.25}, "agreement": "The slab's 3 methods with dispersion agree on the sign, and span 0.08 eV, or 10% of r²SCAN+rVV10's value. RPBE, without dispersion, has the same sign as r²SCAN+rVV10."}, "held_by": "1 bond between its O and the face's Ru, 1 hydrogen bond between its H and the face's O and 1 hydrogen bond between its H and the face's F", "shortest_distances_Å": {"its O to the face's Ru": 2.16, "its H to the face's O": 1.57, "its H to the face's F": 2.14}, "its_most_stretched_bond": "O–H, by 5%", "states": {"the surface alone": {"bonded_neighbours_Å": {"Ru97": "9 Ru at 2.56 to 2.72", "O119": "C118 1.33, Ru93 1.99"}, "bader_charges_e": {"Ru97": 0.12, "O119": -1.06}, "work_function_eV": 5.46, "d_band_centres_from_the_fermi_level_eV": {"Ru97": -1.74}, "dipole_e_Å": -0.32}, "the free molecule": {"bonded_neighbours_Å": {"O157": "H158 0.96, H159 0.96", "H159": "O157 0.96"}, "bader_charges_e": {"O157": -1.14, "H159": 0.57}, "homo_lumo_gap_eV": {"r²SCAN+rVV10": 7.22}}, "the bound molecule": {"bonded_neighbours_Å": {"Ru97": "O157 2.16, 9 Ru at 2.57 to 2.74", "O119": "C118 1.35, Ru93 2.04", "O157": "H158 0.97, H159 1.01, Ru97 2.16", "H159": "O157 1.01"}, "bader_charges_e": {"Ru97": 0.19, "O119": -1.11, "O157": -1.18, "H159": 0.66, "sum over the atoms from the gas": 0.09}, "work_function_eV": 5.37, "dipole_e_Å": -0.24}}, "vibrations": {"method": "r²SCAN+rVV10, harmonic, with imaginary wavenumbers written as negative", "moving_atoms": "H2FO2", "zero_point_energy_less_the_reactants_eV": 0.12, "wavenumbers_per_cm": [3745, 2877, 1654, 941, 785, 711, 673, 564, 498, 418, 373, 333, 324, 275, 185]}, "positions_Å": "Ru93 -10.82 7.79 12.26; Ru97 -9.43 10.12 12.31; C118 -12.45 7.95 14.45; O119 -11.11 7.91 14.27; O157 -9.54 9.90 14.45; H158 -10.00 10.65 14.87; H159 -10.14 9.10 14.59"}, "reactions": [{"sort": "the group's replacement by the co-reactant", "equation": "C₅HF₆O₂* + H₂O → Hhfac + OH*", "reacting_bonds": {"where_the_path's_search_began": "at a Ru atom bonded to nine Ru, for the first molecule that was tried", "bonds_to_form": ["H158–O115"], "bonds_to_break": ["O157–H158"], "pairs_that_the_search_drew_together": ["O157–Ru84"], "bonds_free_to_break_or_stay": ["O115–Ru85", "O115–Ru90", "C116–Ru89", "C117–Ru94", "C118–Ru94", "O119–Ru93", "F123–Ru98"]}, "outcome": "One saddle was found on the path.", "values": [{"quantity": "barrier, from the bound molecule to the highest saddle", "eV": {"r²SCAN+rVV10": 0.59, "optB88-vdW": 0.76, "rev-vdW-DF2": 0.72, "RPBE": 1.07}, "agreement": "The slab's 3 methods with dispersion span 0.17 eV, or 29% of r²SCAN+rVV10's value."}, {"quantity": "energy of the highest saddle, from the reactants apart", "eV": {"r²SCAN+rVV10": -0.19, "optB88-vdW": -0.02, "rev-vdW-DF2": 0.02, "RPBE": 0.82}, "agreement": "The slab's 3 methods with dispersion lie on both sides of zero, and span 0.21 eV, or 111% of r²SCAN+rVV10's value. RPBE, without dispersion, has the opposite sign to r²SCAN+rVV10."}, {"quantity": "reaction energy with all the products on the surface, from the reactants apart", "eV": {"r²SCAN+rVV10": -0.2, "optB88-vdW": -0.02, "rev-vdW-DF2": 0.01, "RPBE": 0.82}, "agreement": "The slab's 3 methods with dispersion lie on both sides of zero, and span 0.21 eV, or 105% of r²SCAN+rVV10's value. RPBE, without dispersion, has the opposite sign to r²SCAN+rVV10."}, {"quantity": "reaction energy with the by-product in the gas, from the reactants apart", "eV": {"r²SCAN+rVV10": 1.59, "optB88-vdW": 1.14, "rev-vdW-DF2": 0.96, "RPBE": -1.52}, "agreement": "The slab's 3 methods with dispersion agree on the sign, and span 0.63 eV, or 40% of r²SCAN+rVV10's value. RPBE, without dispersion, has the opposite sign to r²SCAN+rVV10."}, {"quantity": "desorption energy of the by-product, which includes the surface's relaxation afterwards, with no barrier searched for", "eV": {"r²SCAN+rVV10": 1.78, "optB88-vdW": 1.16, "rev-vdW-DF2": 0.95, "RPBE": -2.34}, "agreement": "The slab's 3 methods with dispersion agree on the sign, and span 0.83 eV, or 47% of r²SCAN+rVV10's value. RPBE, without dispersion, has the opposite sign to r²SCAN+rVV10."}], "states": [{"state": "the path's start", "is": "a minimum", "energy_eV": -0.54, "lengths_Å": {"H158–O115": 1.51, "O157–H158": 1.01, "O157–Ru84": 3.33, "O115–Ru85": 3.08, "O115–Ru90": 2.05, "C116–Ru89": 2.22, "C117–Ru94": 2.16, "C118–Ru94": 2.42, "O119–Ru93": 2.02, "F123–Ru98": 2.49}, "other_bonds_since_the_reactants": "Ru85–O157 formed"}, {"state": "the saddle", "is": "a saddle", "energy_eV": -0.19, "lengths_Å": {"H158–O115": 0.98, "O157–H158": 1.79, "O157–Ru84": 2.37, "O115–Ru85": 3.08, "O115–Ru90": 2.26, "C116–Ru89": 2.19, "C117–Ru94": 2.16, "C118–Ru94": 2.35, "O119–Ru93": 2.01, "F123–Ru98": 2.5}, "angles_deg": {"O157–H158–O115": 138, "Ru85–O115–H158": 52, "Ru90–O115–H158": 108}, "imaginary_wavenumber_per_cm": 77, "bonded_neighbours_Å": {"Ru84": "O157 2.37, 9 Ru at 2.57 to 2.84", "Ru85": "O157 2.02, 9 Ru at 2.51 to 2.75", "Ru89": "C116 2.19, 9 Ru at 2.57 to 2.76", "Ru90": "O115 2.26, 9 Ru at 2.57 to 2.76", "Ru93": "O119 2.01, 9 Ru at 2.55 to 2.71", "Ru94": "C117 2.16, C118 2.35, 9 Ru at 2.64 to 2.76", "Ru98": "9 Ru at 2.53 to 2.71", "O115": "H158 0.98, C116 1.45, Ru90 2.26", "C116": "O115 1.45, C117 1.47, C124 1.56, Ru89 2.19", "C117": "H128 1.08, C118 1.41, C116 1.47, Ru94 2.16", "C118": "O119 1.32, C117 1.41, C120 1.51, Ru94 2.35", "O119": "C118 1.32, Ru93 2.01", "F123": "C120 1.38", "O157": "H159 0.97, Ru85 2.02, Ru84 2.37", "H158": "O115 0.98"}, "bader_charges_e": {"Ru84": 0.16, "Ru85": 0.26, "Ru89": 0.17, "Ru90": 0.18, "Ru93": 0.28, "Ru94": 0.09, "Ru98": 0.09, "O115": -1.09, "C116": 0.32, "C117": -0.1, "C118": 0.63, "O119": -1.08, "F123": -0.68, "O157": -1.11, "H158": 0.63}, "work_function_eV": 5.4, "dipole_e_Å": -0.27}, {"state": "the path's end", "is": "a minimum", "energy_eV": -0.2, "lengths_Å": {"H158–O115": 0.98, "O157–H158": 1.98, "O157–Ru84": 2.21, "O115–Ru85": 3.08, "O115–Ru90": 2.27, "C116–Ru89": 2.19, "C117–Ru94": 2.16, "C118–Ru94": 2.34, "O119–Ru93": 2.01, "F123–Ru98": 2.49}, "bonded_neighbours_Å": {"Ru84": "O157 2.21, 9 Ru at 2.57 to 2.83", "Ru85": "O157 2.05, 9 Ru at 2.52 to 2.76", "Ru89": "C116 2.19, 9 Ru at 2.57 to 2.77", "Ru90": "O115 2.27, 9 Ru at 2.57 to 2.76", "Ru93": "O119 2.01, 9 Ru at 2.55 to 2.71", "Ru94": "C117 2.16, C118 2.34, 9 Ru at 2.63 to 2.76", "Ru98": "9 Ru at 2.53 to 2.71", "O115": "H158 0.98, C116 1.45, Ru90 2.27", "C116": "O115 1.45, C117 1.47, C124 1.56, Ru89 2.19", "C117": "H128 1.08, C118 1.41, C116 1.47, Ru94 2.16", "C118": "O119 1.33, C117 1.41, C120 1.51, Ru94 2.34", "O119": "C118 1.33, Ru93 2.01", "F123": "C120 1.38", "O157": "H159 0.97, Ru85 2.05, Ru84 2.21", "H158": "O115 0.98"}, "bader_charges_e": {"Ru84": 0.19, "Ru85": 0.24, "Ru89": 0.17, "Ru90": 0.18, "Ru93": 0.28, "Ru94": 0.09, "Ru98": 0.09, "O115": -1.09, "C116": 0.32, "C117": -0.1, "C118": 0.63, "O119": -1.08, "F123": -0.68, "O157": -1.1, "H158": 0.63}, "work_function_eV": 5.38, "dipole_e_Å": -0.25, "other_bonds_since_the_reactants": "Ru85–O157 formed"}, {"state": "the surface after the step", "is": "a minimum", "lengths_Å": {"O157–Ru84": 2.17}, "bonded_neighbours_Å": {"Ru84": "O157 2.17, 9 Ru at 2.57 to 2.78", "Ru85": "O157 2.14, 9 Ru at 2.56 to 2.73", "Ru89": "O157 2.13, 9 Ru at 2.58 to 2.77", "Ru90": "9 Ru at 2.54 to 2.73", "Ru93": "9 Ru at 2.53 to 2.72", "Ru94": "9 Ru at 2.56 to 2.68", "Ru98": "9 Ru at 2.54 to 2.71", "O157": "H159 0.97, Ru89 2.13, Ru85 2.14, Ru84 2.17"}, "bader_charges_e": {"Ru84": 0.18, "Ru85": 0.2, "Ru89": 0.15, "Ru90": 0.02, "Ru93": -0.01, "Ru94": -0.04, "Ru98": -0.02, "O157": -1.14}, "work_function_eV": 5.19, "dipole_e_Å": -0.06, "other_bonds_since_the_reactants": "Ru85–O157 and Ru89–O157 formed"}, {"state": "the leaving gas", "is": "a molecule of C₅H₂O₂F₆", "lengths_Å": {"H158–O115": 1.02}, "bonded_neighbours_Å": {"O115": "H158 1.02, C116 1.30", "C116": "O115 1.30, C117 1.37, C124 1.52", "C117": "H128 1.08, C116 1.37, C118 1.42", "C118": "O119 1.24, C117 1.42, C120 1.54", "O119": "C118 1.24", "F123": "C120 1.34", "H158": "O115 1.02"}, "bader_charges_e": {"O115": -1.16, "C116": 0.71, "C117": 0.01, "C118": 0.98, "O119": -1.15, "F123": -0.66, "H158": 0.65}, "homo_lumo_gap_eV": {"r²SCAN+rVV10": 3.71}}], "vibrations_at_its_top": {"method": "r²SCAN+rVV10, harmonic, with imaginary wavenumbers written as negative", "moving_atoms": "C5H3F8O3", "zero_point_energy_less_the_reactants_eV": 0.13, "wavenumbers_per_cm": [3689, 3387, 3167, 1482, 1336, 1310, 1259, 1182, 1172, 1142, 1128, 1106, 1075, 1009, 966, 904, 855, 823, 807, 791, 731, 717, 705, 693, 672, 629, 614, 575, 565, 529, 523, 501, 488, 456, 442, 396, 381, 354, 352, 335, 320, 318, 316, 276, 272, 238, 212, 203, 152, 145, 116, 107, 101, 87, 77, 55, -49]}, "positions_Å": {"the saddle": "Ru84 2.62 3.16 12.35; Ru85 0.05 3.09 12.21; Ru89 1.32 5.48 12.32; Ru90 -1.31 5.42 12.32; Ru93 2.68 7.81 12.28; Ru94 0.00 7.85 12.41; Ru98 1.34 10.15 12.26; O115 -0.63 5.08 14.45; C116 0.63 5.78 14.37; C117 0.20 7.18 14.46; C118 1.13 8.24 14.43; O119 2.43 8.07 14.26; C120 0.79 9.45 15.27; F121 1.30 9.33 16.49; F122 -0.52 9.68 15.37; F123 1.35 10.58 14.72; C124 1.58 5.37 15.55; F125 1.03 4.43 16.33; F126 2.77 4.92 15.14; F127 1.83 6.42 16.36; H128 -0.71 7.35 15.02; O157 0.94 3.04 14.02; H158 -0.39 4.13 14.54; H159 0.69 2.23 14.49", "the surface after the step": "Ru84 2.69 3.16 12.32; Ru85 0.03 3.13 12.29; Ru89 1.34 5.47 12.33; Ru90 -1.34 5.48 12.28; Ru93 2.65 7.80 12.28; Ru94 0.01 7.79 12.30; Ru98 1.34 10.08 12.29; O157 1.31 3.93 13.80; H159 1.21 3.86 14.76"}}], "rates": {"about": "Rates are by transition-state theory, from each named method's energies on r²SCAN+rVV10's structures, with a value for each temperature. The spread is the range of the methods' logarithms. rev-vdW-DF2 and optB88-vdW are close kin, so their agreement shows little. Gases are ideal, with their translation, rigid rotation, symmetry number and spin. Calculated vibrations are r²SCAN+rVV10's harmonic ones, of the whole molecule and of the surface's light atoms that it engages. A small imaginary one counts as real, and any under 50 cm⁻¹ is raised to that. Every site is taken to cover 0.2 nm², to match the calculated one, to ignore its neighbours and to trap each molecule that strikes it while it's empty. Desorption follows from that by detailed balance. “At once” marks a constant over kT/h, about 10¹³ s⁻¹, where this theory fails and no spread is given. A reaction's rate is how fast an unreacted site is converted for good, if that were its only reaction. A layer's group that leaves as a molecule counts as lost only once it's in the gas. The rate includes the wait for a molecule, so it can't exceed the collisions, and methods that all reach that limit may still differ on the barrier. Tunnelling, other conformers and a weakly bound molecule's free gliding are left out, so the spread isn't the whole error. These are single steps on an ideal face, and not rates of growth.", "celsius": [150, 250, 350, 450], "gas_pressure_Pa": 10, "log10_collisions_with_a_site_per_second": [4.8, 4.7, 4.7, 4.7], "the_whole_molecule": {"vibrations": "calculated", "entropy_of_adsorption_J_per_mol_K_at_250_C_and_1_bar": -163, "desorption": {"log10_prefactor_per_second_at_250_C": 17.0, "arrhenius_activation_energy_eV_at_250_C": {"r²SCAN+rVV10": 0.68, "rev-vdW-DF2": 0.61, "optB88-vdW": 0.68}, "log10_rate_constant_per_second": {"r²SCAN+rVV10": [8.9, 10.5, 11.5, 12.3], "rev-vdW-DF2": [9.8, 11.2, 12.1, 12.8], "optB88-vdW": [9.0, 10.5, 11.5, 12.3], "spread": [0.9, 0.7, 0.6, 0.5]}}, "log10_share_of_sites_taken_if_it_did_not_react": {"r²SCAN+rVV10": [-4.1, -5.7, -6.8, -7.6], "rev-vdW-DF2": [-5.0, -6.5, -7.4, -8.1], "optB88-vdW": [-4.2, -5.8, -6.9, -7.6], "spread": [0.9, 0.8, 0.6, 0.5]}}, "reactions": [{"equation": "C₅HF₆O₂* + H₂O → Hhfac + OH*", "vibrations": "calculated", "over_its_transition_state_from_the_bound_molecule": {"log10_prefactor_per_second_at_250_C": 12.8, "arrhenius_activation_energy_eV_at_250_C": {"r²SCAN+rVV10": 0.61, "rev-vdW-DF2": 0.74, "optB88-vdW": 0.77}, "log10_rate_constant_per_second": {"r²SCAN+rVV10": [5.6, 7.0, 7.9, 8.6], "rev-vdW-DF2": [4.0, 5.7, 6.8, 7.6], "optB88-vdW": [3.6, 5.3, 6.5, 7.4], "spread": [2.0, 1.7, 1.4, 1.2]}}, "log10_reverse_rate_constant_per_second": {"r²SCAN+rVV10": [12.6, 12.6, 12.6, 12.6], "rev-vdW-DF2": [12.6, 12.6, 12.6, 12.6], "optB88-vdW": [12.6, 12.6, 12.6, 12.6], "spread": [0.0, 0.0, 0.0, 0.0]}, "desorption_of_its_by_product": {"log10_prefactor_per_second_at_250_C": 20.8, "arrhenius_activation_energy_eV_at_250_C": {"r²SCAN+rVV10": 1.7, "rev-vdW-DF2": 0.87, "optB88-vdW": 1.08}, "log10_rate_constant_per_second": {"r²SCAN+rVV10": [0.5, 4.4, 7.0, 8.9], "rev-vdW-DF2": [10.5, 12.5, "at once", "at once"], "optB88-vdW": [7.9, 10.4, 12.1, "at once"], "spread": [10.0, 8.1, null, null]}}, "log10_chance_that_a_colliding_molecule_reacts_before_it_leaves": {"r²SCAN+rVV10": [-15.4, -11.7, -9.2, -7.4], "rev-vdW-DF2": [-8.0, -5.9, -5.3, -5.1], "optB88-vdW": [-10.1, -7.4, -5.7, -5.0], "spread": [7.4, 5.8, 3.9, 2.4]}, "log10_rate_per_site_per_second": {"r²SCAN+rVV10": [-10.6, -7.0, -4.5, -2.7], "rev-vdW-DF2": [-3.2, -1.2, -0.6, -0.5], "optB88-vdW": [-5.3, -2.7, -1.0, -0.3], "spread": [7.4, 5.8, 3.9, 2.4]}}]}, "notes_on_the_results": {"doubts": ["The layer is crowded, in that its weakest molecule gains 0.7 eV less than a lone one in r²SCAN+rVV10. Any one molecule's loss can relieve that, so a fast loss may only thin the layer.", "The face has rearranged under the bound molecule, in that 1 of its Ru–O and 1 of its Ru–C bonds parted. The binding includes that, and no barrier to it was searched for."]}, "run_times": ["r²SCAN+rVV10 relaxation, with the learned potential PET-MAD choosing the steps, 7 runs (144 to 159 atoms): 338 to 956 s each on 16 vCPUs (AMD EPYC).", "r²SCAN+rVV10 single point, with a search for lower electronic states, 13 runs (144 to 159 atoms): 1,978 to 4,870 s each on 16 vCPUs (AMD EPYC, Intel Xeon).", "r²SCAN+rVV10 relaxation of a molecule in the DFT code, with the learned potential PET-MAD choosing the steps, 3 runs (3 to 15 atoms): 14 to 53 s each on 8 vCPUs (AMD EPYC).", "r²SCAN+rVV10 single point of a molecule in the DFT code, with a search for lower electronic states, 3 runs (3 to 15 atoms): 15 to 58 s each on 8 vCPUs (AMD EPYC).", "search for the step's paths with the learned potential PET-MAD and D3(BJ) (159 atoms): 4,848 s on 32 vCPUs (AMD EPYC).", "r²SCAN+rVV10 search for saddles and their ends in the DFT code, with the learned potential PET-MAD choosing the steps, 2 runs (159 atoms): 2,356 to 4,931 s each on 16 vCPUs (AMD EPYC).", "anneals by molecular dynamics, and relaxations with a learned potential, and not DFT, 2 runs (144 atoms): 54 to 78 s each on one shared H100.", "rev-vdW-DF2 single point of a molecule in the DFT code, with a search for lower electronic states, 3 runs (3 to 15 atoms): 12 to 44 s each on 8 vCPUs (AMD EPYC, Intel Xeon).", "optB88-vdW single point of a molecule in the DFT code, with a search for lower electronic states, 3 runs (3 to 15 atoms): 11 to 52 s each on 8 vCPUs (AMD EPYC, Intel Xeon).", "RPBE single point of a molecule in the DFT code, with a search for lower electronic states, 3 runs (3 to 15 atoms): 7 to 28 s each on 8 vCPUs (AMD EPYC, Intel Xeon).", "rev-vdW-DF2 single point, with a search for lower electronic states (156 atoms): 1,506 s on 16 vCPUs (AMD EPYC).", "optB88-vdW single point, with a search for lower electronic states (156 atoms): 1,592 s on 16 vCPUs (AMD EPYC).", "RPBE single point, with a search for lower electronic states (156 atoms): 1,472 s on 16 vCPUs (AMD EPYC).", "rev-vdW-DF2 single points on 4 structures in the DFT code, with a search for lower electronic states (159 atoms): 6,674 s on 16 vCPUs (AMD EPYC).", "a run of the DFT code that needed more memory, 5 runs (159 atoms): 1,882 to 6,188 s each on 16 vCPUs (AMD EPYC).", "optB88-vdW single points on 4 structures in the DFT code, with a search for lower electronic states, 2 runs (159 atoms): 1,891 to 2,969 s each on 32 vCPUs (AMD EPYC, Intel Xeon).", "RPBE single points on 4 structures in the DFT code, with a search for lower electronic states, 2 runs (159 atoms): 1,693 to 2,871 s each on 32 vCPUs (AMD EPYC).", "rev-vdW-DF2 single points on 4 structures in the DFT code, with a search for lower electronic states (159 atoms): 8,553 s on 32 vCPUs (Intel Xeon).", "r²SCAN+rVV10 force constants by finite differences in the DFT code, 13 runs (144 to 159 atoms): 3,461 to 18,924 s each on 16 vCPUs (AMD EPYC, Intel Xeon).", "r²SCAN+rVV10 force constants by finite differences in the DFT code, 2 runs (3 to 15 atoms): 36 to 897 s each on 8 vCPUs (AMD EPYC, Intel Xeon)."]}